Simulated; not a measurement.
{"formula": "Mg8Pt2In", "space_group": "C2/m", "property": "plasma frequency and Fermi velocity", "method": {"name": "r²SCAN", "program": "The DFT code and BoltzTraP2 26.3.1", "known_error": "In our tests on 28 metals, its plasma frequencies missed the measured ones by 13% in the median and were mostly too high, most of all in the magnets Fe and FeSn, at 1.7 and 2.6 times the measured."}, "notes": ["BoltzTraP2 interpolated the bands from 14756 irreducible k-points. The sums over the Fermi surface are at 300 K, without spin–orbit coupling. The plasma frequency is Drude's, unscreened. All electrons are taken to have one mean free path λ, which isn't calculated. Correlations that make electrons heavier are left out."], "structure": {"cell": {"a": 8.112, "b": 11.967, "c": 4.951, "beta": 103.53}, "sites": [["Mg", "4g", 0, 0.2516, 0], ["Mg", "4i", 0.384, 0, 0.1995], ["Mg", "8j", 0.1931, 0.1332, 0.5748], ["Pt", "4h", 0, 0.3185, 0.5], ["In", "2a", 0, 0, 0]], "relaxed_in": "r²SCAN", "starting_structure": "a calculated one from the Alexandria database"}, "values": {"plasma_frequency_eV": 5.07, "rms_fermi_velocity_1e5_m_per_s": 7.93, "resistivity_times_mean_free_path_1e-16_ohm_m2": 16.2, "lowest_plasma_frequency_eV": 4.44, "highest_plasma_frequency_eV": 5.68, "resistivity_times_mean_free_path_along_best_axis_1e-16_ohm_m2": 13.7, "resistivity_times_mean_free_path_along_worst_axis_1e-16_ohm_m2": 20.2}, "ground_state": {"method": "r²SCAN", "program": "dft", "energy_above_hull_meV_per_atom": 53, "magnetic_order": "none"}, "notes_on_the_results": {"notes": ["The plasma frequency is 5.68 eV at 18° from [10−1], 5.02 along b and 4.44 at 10° from [101], with a root mean square of 5.07. On their own k-mesh, these sums have 0.33 states per eV and atom at the Fermi level.", "The resistivity times λ is 13.7 × 10⁻¹⁶ Ω m² at 18° from [10−1], 15.9 along b and 20.2 at 9° from [101], with a harmonic mean of 16.2."]}, "run_times": {"this_property": ["r²SCAN single point with band energies, 21 runs (11 atoms, 200 k-points): from 13 s (bands at 275 k-points) to 54 s (bands at 1,844 k-points) on 16 vCPUs (AMD EPYC), summing to 12 min.", "BoltzTraP2, band interpolation and Boltzmann transport, 4 runs (11 atoms, 5 bands): from 9 s (103 irreducible k-points) to 25 s (1,998 irreducible k-points) on 4 vCPUs (AMD EPYC), summing to 56 s.", "BoltzTraP2, band interpolation and Boltzmann transport, 2 runs (11 atoms, 5 bands): 88 s (5,532 irreducible k-points) and 13 min (14,756 irreducible k-points) on 32 vCPUs.", "Together these used 11 vCPU-hours."]}}